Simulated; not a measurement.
{"formula": "Ag6Se2S", "space_group": "P4_2/mnm", "property": "electric field gradients and quadrupole couplings", "method": {"name": "r²SCAN", "program": "dft", "known_error": "In our tests on 74 crystals, 83 quadrupole couplings of various elements lay typically 10% from the measured ones, and within 25% four times in five, though small ones can be far off."}, "notes": ["The gradients are for atoms at rest. Vzz is the tensor's principal value of largest size. A coupling is the size of eQVzz/h, for the isotope's tabulated quadrupole moment Q (Stone, IAEA, INDC(NDS)-0833, 2021). A site's number counts its element's sites in the structure's order.", "The remaining notes are on the crystal's structure and ground state.", "r²SCAN puts Cu's and Ag's filled d levels too high, so such a compound's gap is typically 0.6 to 1.1 eV too narrow, and can close."], "caution": "Some of these results are doubtful; see the notes after them.", "values": {"sites": {"Ag1": {"Vzz_1e21_V_per_m2": 7.18, "asymmetry": 0.47}, "Ag2": {"Vzz_1e21_V_per_m2": -13.6, "asymmetry": 0.88}, "Se": {"Vzz_1e21_V_per_m2": -16.2, "asymmetry": 0.98}, "S": {"Vzz_1e21_V_per_m2": -5.66, "asymmetry": 0.6, "Vzz_axis": "along c", "isotope": "33S", "quadrupole_coupling_size_MHz": 9.49, "highest_NQR_line_MHz": 5.02}}}, "structure": {"cell": {"a": 5.789, "c": 12.507}, "sites": [["Ag", "4f", 0.3261, 0.3261, 0], ["Ag", "8j", 0.2684, 0.2684, 0.3795], ["Se", "4e", 0, 0, 0.2903], ["S", "2a", 0, 0, 0]], "relaxed_in": "r²SCAN", "starting_structure": "a calculated one from the Alexandria database"}, "ground_state": {"method": "r²SCAN", "program": "dft", "energy_above_hull_meV_per_atom": 92, "magnetic_order": "none"}, "notes_on_the_results": {"notes": ["By Löwdin's projections, S's p orbital along the axis of Vzz holds 1.70 electrons, and the two across it 1.64 each on average. These counts move charge from anions to cations, so they compare only between sites with like neighbours, and to about 0.03 electron. In our tests an imbalance of under 0.2 electron followed the gradient poorly.", "Where the asymmetry is near 1, Vzz's sign and axis say little.", "The remaining notes are on the crystal's structure and ground state.", "Another structure of this formula, one from Alexandria in space group C2/c, lies 42 meV per atom below the crystal."]}, "run_times": {"this_property": ["r²SCAN single point with electric field gradients (18 atoms, 100 k-points): 33 s on 4 vCPUs (Intel Xeon).", "r²SCAN single point (18 atoms, 100 k-points): 52 s on 4 vCPUs (Intel Xeon).", "Together these used 5.7 vCPU-minutes."]}}